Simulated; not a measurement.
{"step": "MoCl5* → MoCl4* + Cl*", "covered_by": "N(CH3)2*, 4 in the cell, or 3.2 a nm²", "face": "tetragonal MoSi₂(112)", "about": "Part of a network of reactions for the thermal atomic layer deposition of MoSi2 on itself. The slab was cut from the crystal at rev-vdW-DF2's lattice (a = 3.215, c = 7.867 Å), and is 8.3 Å thick, with its lowest 57% of atoms held and Si outermost. In rev-vdW-DF2 it had the lowest surface energy of 19 endings of 9 low-index faces that aren't polar, each in its smallest cell, at chemical potentials midway between those of the film's equilibria with its two neighbouring solids. In rev-vdW-DF2's tests of this slab with Cl, CO and an adatom, a finer k-mesh than the energies' moved an energy of adsorption by up to 0.02 eV (1.8%), a wider cell (where the site was the same) by 0.03 eV (2.3%), and more held layers by 0.09 eV (7.4%), where the percentages are of those energies' mean size. Its outer atoms shift off their symmetric places, in patterns that lie within 0.02 eV a cell of one another. The film is taken to be this form of the crystal, though it may grow in another, or be amorphous.", "method": "Plane-wave PAW DFT in our DFT code. rev-vdW-DF2 made the structures and vibrations, from starts that learned potentials proposed, and r²SCAN+rVV10, optB88-vdW and RPBE are single points on those structures. optB88-vdW is close kin to rev-vdW-DF2, so their agreement shows little. RPBE has no dispersion, so it binds large fragments too weakly, to the slab and to each other. A star marks what is adsorbed. Energies are electronic, with no zero-point energy unless they say so. PET-MAD ran with D3 dispersion. The slab is Mo24Si60, with its lowest 48 atoms held, in a cell of 1.24 nm² by 25 Å, with a dipole correction. Its k-mesh is 2×2 shifted for structures and 3×3 for energies, which are extrapolated from a Gaussian smearing of 0.2 eV. Each energy had a search for lower electronic states. rev-vdW-DF2's also tested for a magnet, and the other methods have spin only where it found one. In a bond or a structure the slab's atoms are marked (s) and the layer's (l), and z is from the slab's highest atom under the layer alone. Atoms count as bonded within 1.22 times the sum of their covalent radii plus 0.1 Å, and hollows of different stacking aren't told apart. Wavenumbers are with the slab held still, so by the reduced mass the stretch of a bond to one of its atoms is too low, by up to about half where that atom is much the lighter. The layer is held still too, so the stretch of a heavy atom's bond to one of its light atoms can be several times too low. The layer's copies are spectators, and whatever the equation names is added to them. Every structure has that same count, which stay whole on the slab but are arranged anew, and its energy is taken against the layer alone, as its own search arranged it, which needn't be the lowest way. What is added can squeeze the spectators into the rest of a small cell, which can cost more than on a wide face at this coverage. Only a metal atom that is added, bare or in a complex, may bond to spectators, and not if one of its ligands is their like. Any other bond to one counts as another species, and so as another step. Whether such a layer would form, or last at a process's temperature, isn't tested here. Each reactant and product is at its lowest found, in a cell of its own with the whole layer. But MoCl5* was sought by landing the free molecule, so a lower form may lie behind a barrier. A path may pass through such a form, and the values still count from the given one.", "the_layer_alone_in_rev-vdW-DF2": {"copies_by_their_bonds": {"N to 1 Si": 4}}, "search": "The learned potential PET-MAD began 18 scans and 40 guesses with the bonds half made, tried tops in 64 further arrangements of the spectators, and refined the lowest. DFT tried 2 of its lowest paths, and a lower one may exist. Moves between sites, of the spectators too, are taken to be faster than the step.", "known_errors": ["Against 15 barriers of small molecules on Ru, Rh, Ir and NiAl, derived from measurements (three are those of functionals that match molecular beams, one of them RPBE), the mean absolute error was 0.41 eV (46% of the mean size) in rev-vdW-DF2, 0.50 (55%) in r²SCAN+rVV10, 0.35 (39%) in optB88-vdW and 0.16 (18%) in RPBE. On average rev-vdW-DF2 put the 7 from the gas 0.56 eV (77%) too low, the 5 splittings on the surface 0.29 eV (31%) too low and the 3 recombinations 0.28 eV (22%) too high. In rev-vdW-DF2, 29 differences between them of over 0.2 eV (0.87 on average) were 58% off, and 86% had the right sign. So rev-vdW-DF2 missed our pass mark (0.2 eV and 25%, with differences under 50% off and 85% right in sign). RPBE met it. Trends between faces are barely tested. No measured case had a halogen, a precursor or a large ligand, or was on Mo or a silicide.", "In all 26 whole reactions that were checked against tabulated enthalpies (of metal halides, carbonyls and RuO₄), all four methods put the way from the gaseous precursor to the film too far uphill, by a mean 1.6 to 1.9 eV a molecule (47% to 57% of the mean size). Their spread doesn't show this error, and how it's shared among the steps is unknown.", "That check is of clean faces. Among spectators only two values were checked, water's binding among O on Ru and CO's barrier to burning among O on Rh (with 0.44 of a layer, against the measured 0.5), and the mean absolute error was 0.18 eV (20% of the mean size) in rev-vdW-DF2, 0.33 (37%) in r²SCAN+rVV10, 0.18 (21%) in optB88-vdW and 0.27 (30%) in RPBE. These are too few for a pass.", "A lower arrangement may exist. A fragment that is no step's reactant has seldom had such a start.", "Of 161 random states and tops on covered faces, a search twice as long from another seed found one lower by over 0.1 eV for 29 (18%), by 1.12 eV at most, and only a higher one for 25. It found one for 1 of the 2 that had none.", "In 14 random cases with no spin in the narrower cells, VASP's r²SCAN+rVV10 gave the saddles' heights over their two ends within 0.008 eV of this program's on average (1.0% of their mean size), and 0.04 eV at worst."], "outcome": "The top is a saddle that was converged on DFT's forces, with a negative curvature along its mode. DFT relaxations from its two sides gave the structures before and after it. Those could stop at 0.05 eV/Å, so either may be a shelf and no true minimum.", "top_above_the_reactants_eV": {"covered": {"rev-vdW-DF2": 0.31, "r²SCAN+rVV10": 0.59, "optB88-vdW": 0.32, "RPBE": 0.41, "range": "0.28 eV, 69% of their mean size (0.28 eV without RPBE)"}, "clean": {"rev-vdW-DF2": 0.09, "r²SCAN+rVV10": -0.04, "optB88-vdW": 0.01, "RPBE": -0.14}}, "top_above_the_free_molecule_eV": {"covered": {"rev-vdW-DF2": -2.12, "r²SCAN+rVV10": -2.18, "optB88-vdW": -2.24, "RPBE": 0.58, "range": "2.82 eV, 158% of their mean size (0.12 eV without RPBE)", "signs": "differ, but only by RPBE's"}, "clean": {"rev-vdW-DF2": -3.4, "r²SCAN+rVV10": -3.79, "optB88-vdW": -3.44, "RPBE": -2.05}}, "rise_of_the_top_from_the_clean_face_eV": {"rev-vdW-DF2": 1.28, "r²SCAN+rVV10": 1.61, "optB88-vdW": 1.19, "RPBE": 2.63, "range": "1.44 eV, 86% of their mean size (0.42 eV without RPBE)", "signs": "agree"}, "entrance": "PET-MAD pressed the molecule through the layer onto the slab and lifted it off in several ways, and DFT relaxed only the highest point of the lowest one or two, with the height of its centre held and springs that keep its bonds from stretching far, which can raise it. A point whose layer then moved by over 0.8 Å is passed over, so the easiest way in may be lower. It lay 5.5 Å from the slab, and at -0.66 eV against the free molecule in rev-vdW-DF2. So no clear barrier over the gas was seen, but the potential may hide one further in. The layer moved by up to 0.5 Å in that relaxation, so a point further in may lie higher.", "rates": {"about": "By transition-state theory, at kT/h over the highest in free energy of the top and the two sides, with no tunnelling, diffusion or count of equivalent paths. Where two fragments meet, a constant is per site, and is to be multiplied by both coverages. The adsorbate's atoms vibrate harmonically on a rigid slab, with imaginary modes and those under 50 cm⁻¹ raised to that, which understates the entropy of what is loosely bound. They leave out the layer's own vibrations and the entropy of its arrangements. The products apart have no energy here, so no rise to them is counted.", "°C": [200, 300, 400], "forward": {"rev-vdW-DF2_zero_point_change_to_the_top_eV": -0.01, "rev-vdW-DF2_prefactor_over_the_top_at_300_°C_per_s": "5.7e+12", "log10_rate_constant_per_s": {"rev-vdW-DF2": [9.6, 10.1, 10.5], "r²SCAN+rVV10": [6.5, 7.6, 8.4], "optB88-vdW": [9.5, 10.1, 10.5], "RPBE": [8.5, 9.3, 9.8], "range": [3.1, 2.5, 2.1], "range_without_RPBE": [3.1, 2.5, 2.1]}}, "from_the_gas": {"about": "Of an ideal gas that is trapped at every collision, and then either leaves or takes this step, on 15 sites a nm². It assumes a free way to where the path begins, which may be a ready hole in the layer, so the real chance may be orders of magnitude lower.", "collisions_per_site_and_s_at_10_Pa": [4900.0, 4400.0, 4100.0], "log10_chance_per_collision_if_the_way_in_is_free": {"rev-vdW-DF2": [0.0, 0.0, 0.0], "r²SCAN+rVV10": [0.0, 0.0, 0.0], "optB88-vdW": [0.0, 0.0, 0.0], "RPBE": [-13.0, -11.8, -10.8], "range": [13.0, 11.8, 10.8], "range_without_RPBE": [0.0, 0.0, 0.0]}}}, "in_rev-vdW-DF2": {"apart": {"MoCl5*": "Mo to 3 Si; Cl to 1 Si (×4)"}, "along_the_path": {"before": {"eV_against_the_top_on_the_structures_mesh": -0.3, "parting_Mo1–Cl5_Å": 2.5, "bonded": "Mo to 3 Si; Cl to 1 Si (×4)"}, "top": {"eV_against_the_top_on_the_structures_mesh": 0.0, "parting_Mo1–Cl5_Å": 3.15, "bonded": "Mo to 2 Si; Cl to 1 Si (×2)"}, "after": {"eV_against_the_top_on_the_structures_mesh": -0.08, "parting_Mo1–Cl5_Å": 3.98, "bonded": "Mo to 2 Si; Cl to 1 Si (×2)"}}, "at_the_top": {"bonds_to_the_slab_Å": {"Mo1–Si(s)": [2.54, 2.6], "Cl3–Si(s)": [2.61], "Cl5–Si(s)": [2.15]}, "own_bonds_Å": {"Mo1–Cl2": 2.31, "Mo1–Cl3": 2.35, "Mo1–Cl4": 2.38, "Mo1–Cl6": 2.35}, "bader_charge_e": -1.38, "bader_charges_e": {"Mo1": 1.35, "Cl2": -0.5, "Cl3": -0.49, "Cl4": -0.52, "Cl5": -0.7, "Cl6": -0.52}, "work_function_eV": {"the_layer_alone": 3.81, "with_it": 4.91}, "moment_of_the_cell_μB": 0.39, "wavenumbers_cm-1": "47i 49 65 84 107 114 121 128 142 169 180 184 199 267 279 314 338 376", "to_the_nearest_spectators_Å": ["Cl2–H(l) 2.41", "Cl3–H(l) 2.55", "Cl6–H(l) 2.70"], "structure_Å": "Mo1 0.00 0.00 1.77; Cl2 -0.96 -2.07 2.09; Cl3 -1.56 1.67 2.33; Cl4 0.36 -0.03 4.13; Cl5 2.48 -1.92 2.04; Cl6 2.00 1.22 1.73; Si(s) 0.03 -1.11 -0.59; Si(s) -0.73 1.49 -0.14; Si(s) 2.59 -1.91 -0.11; H(l) -2.90 -3.09 3.07; H(l) -2.04 4.07 3.01; H(l) 4.03 2.73 2.66"}}, "notes": ["Where a top lies below the reactants or the products, the barrier is only the rise to the higher of those.", "In RPBE the reactant lies above the free molecule at this structure, so barriers and rates from that state mean little there."], "doubts": ["Some of these results are doubtful; see the notes after them."], "notes_on_the_results": {"doubts": ["In rev-vdW-DF2 2 of 5 starts of MoCl5* on the clean face didn't stay as they were. The lowest of those became MoCl* + 4 Cl*, 2.13 eV below the given state, which may be short-lived."]}, "run_times": ["a search for a fragment's layers with the learned potential PET-MAD (165 atoms): 3,953 s on 16 vCPUs (AMD EPYC).", "anneals by molecular dynamics, and relaxations with a learned potential, and not DFT (120 atoms): 122 s on one shared H100.", "relaxations with a learned potential, and not DFT (120 atoms): 3 s on one shared H100.", "rev-vdW-DF2 relaxation of a slab in our DFT code, 5 runs (120 atoms): 144 to 328 s each on 16 vCPUs (AMD EPYC).", "rev-vdW-DF2 single point on a slab in our DFT code, with a search for lower electronic states, 2 runs (120 atoms): 28 to 368 s each on 16 vCPUs (AMD EPYC).", "a search for a fragment's poses with the learned potential PET-MAD (90 atoms): 1,091 s on 16 vCPUs (AMD EPYC).", "a search for a step's saddles with the learned potential PET-MAD, 2 runs (90 to 126 atoms): 1,444 to 1,821 s each on 16 vCPUs (AMD EPYC).", "a search for a fragment's poses among spectators with the learned potential PET-MAD (126 atoms): 1,213 s on 16 vCPUs (AMD EPYC).", "rev-vdW-DF2 search for a saddle and its ends in our DFT code, with the learned potential PET-MAD choosing the steps (126 atoms): 3,708 s on 16 vCPUs (Intel Xeon).", "r²SCAN+rVV10 single point on a slab in our DFT code, with a search for lower electronic states (120 atoms): 168 s on 16 vCPUs (AMD EPYC).", "optB88-vdW single point on a slab in our DFT code, with a search for lower electronic states (120 atoms): 63 s on 16 vCPUs (AMD EPYC).", "RPBE single point on a slab in our DFT code, with a search for lower electronic states (120 atoms): 44 s on 16 vCPUs (AMD EPYC).", "rev-vdW-DF2 single point on a slab in our DFT code, with a search for lower electronic states (126 atoms): 155 s on 32 vCPUs (AMD EPYC).", "r²SCAN+rVV10 single point on a slab in our DFT code, with a search for lower electronic states (126 atoms): 236 s on 32 vCPUs (AMD EPYC).", "optB88-vdW single point on a slab in our DFT code, with a search for lower electronic states (126 atoms): 245 s on 32 vCPUs (Intel Xeon).", "RPBE single point on a slab in our DFT code, with a search for lower electronic states (126 atoms): 125 s on 32 vCPUs (AMD EPYC).", "rev-vdW-DF2 force constants of an adsorbate by finite differences in our DFT code (126 atoms): 821 s on 16 vCPUs (AMD EPYC)."]}